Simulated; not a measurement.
{"formula": "AgGaSe2", "space_group": "I-42d", "property": "point defect", "of": {"defect": "Si on Ga's site"}, "method": {"name": "HSE06 supercell at one k-point, with the atoms held where r²SCAN left them after a search in PBEsol, and corrected for its size", "program": "VASP 6.6.1, with our DFT code for the band gap and the permittivities, and pydefect 0.10.1 for the correction", "known_error": "Twenty donors' levels were 0.13 eV from measured ones on average, but the eight deeper than 0.1 eV were 0.3 off and the worst 1.2."}, "notes": ["Charges from +1 to −1 were calculated, in a supercell of 48 atoms whose images lie 11.0 Å apart. There, at one mean-value k-point, away from Γ, VASP relaxed ten defect structures with PBEsol, and then, with r²SCAN, the best at each charge that the defect held. A relaxation stops, often at its first step in the second functional, once it is predicted to gain under 4 meV more in the first or 8 meV in the second, and that gain is counted. One that runs out of steps may have up to 50 meV left. The size correction (after Kumagai and Oba) uses a static permittivity of 10.6.", "A DX centre isn't ruled out, since the search has missed that deep state of charge −1 in other such donors. Only the nearest neighbours are listed, so longer bonds may be left out.", "A shallow level's depth isn't the hybrid's own, since the model takes its mass and permittivity from the study in r²SCAN.", "The remaining notes are on the crystal's structure and ground state.", "r²SCAN puts Cu's and Ag's filled d levels too high, so such a compound's gap is typically 0.6 to 1.1 eV too narrow, and can close."], "structure": {"cell": {"a": 6.016, "c": 10.995}, "sites": [["Ag", "4a", 0, 0, 0], ["Ga", "4b", 0, 0, 0.5], ["Se", "8d", 0.2823, 0.25, 0.125]], "relaxed_in": "r²SCAN", "starting_structure": "a measured one from the Crystallography Open Database"}, "values": {"host_band_gap_eV": 1.4, "stable_charges": [1, 0], "further_charges_may_be_stable": true, "transition_levels": [{"charges": "+1/0", "above_valence_band_eV": 1.39, "below_conduction_band_eV": 0.01, "kind": "shallow donor"}]}, "ground_state": {"method": "r²SCAN", "program": "our DFT code", "energy_above_hull_meV_per_atom": 0, "magnetic_order": "none"}, "notes_on_the_results": {"notes": ["VASP then ran HSE06 on two of the defect's structures and on the perfect cell, with the atoms held. Those are the states that were stable in r²SCAN or might become so, and the hybrid hasn't tested any other charge. The valence-band top is the perfect cell's highest level, moved by r²SCAN's step from its k-point to the true top, and the gap of 1.4 eV is HSE06's by our DFT code.", "As the Fermi level rises through the gap, the defect's charge goes from +1 to 0. (+1/0) is shallow: no deeper state of its electron was found, and a hydrogen-like model with a calculated band mass of 0.12 free-electron masses binds it by roughly 0.014 eV. No negative state was found to be stable in the gap.", "Counting from the valence-band top, the study from r²SCAN's energies, in the same gap, has (+1/0) shallow, about 0.014 eV from the conduction-band bottom by a hydrogen-like model.", "At a charge of +1, it has 4 Se at 2.31 Å, where Ga had 4 Se at 2.42 Å."]}, "run_times": {"this_property": ["Our DFT code, r²SCAN single point (8 atoms, 75 k-points): 5 s on 4 vCPUs (Intel Xeon 6975P-C).", "Our DFT code, HSE06 single point with band energies (8 atoms, 75 k-points, bands at 2 k-points): 47 s on 16 vCPUs (AMD EPYC).", "Our DFT code, r²SCAN single point with band energies (8 atoms, 5×5×5 k-mesh, bands at 4 k-points): 12 s on 4 vCPUs (AMD EPYC).", "Our DFT code, r²SCAN DFPT Γ-point phonons, permittivity and Born charges with their ground state (8 atoms, 5×5×5 k-mesh, 5×5×5 k-mesh for the density and further k-points of its own for the field's response): 45 s on 16 vCPUs (AMD EPYC).", "pydefect, finite-size charge corrections, 10 runs: 2 to 3 s each on 4 vCPUs, summing to 22 s.", "Its runs, timed or not, include those on the perfect crystal, and the semilocal search for the defect's structures."]}}